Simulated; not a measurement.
{"formula": "Rb2CePu2S6", "space_group": "C2/m", "property": "electric field gradients and quadrupole couplings", "method": {"name": "r²SCAN+rVV10", "program": "dft", "known_error": "In our tests on 74 crystals, none a known magnet or with a U, 83 quadrupole couplings lay typically 10% from the measured ones, but small ones can be far off, and in four salts with nearly degenerate d orbitals Fe's Mössbauer splittings were mostly 1.6 to 3 times too large."}, "notes": ["The gradients are for atoms at rest. Vzz is the tensor's principal value of largest size. A coupling is the size of eQVzz/h, for the isotope's tabulated quadrupole moment Q (Stone, IAEA, INDC(NDS)-0833, 2021). A site's number counts its element's sites in the structure's order.", "Spin–orbit coupling is left out, which can move the gradients at and beside Ce and Pu. In our tests it moved some heavy elements' by next to nothing, and Bi's in Bi₂Se₃ by over half.", "The remaining notes are on the crystal's structure and ground state.", "r²SCAN leaves the 4f electron of trivalent Ce at the Fermi level, which can make an insulator a metal. A partly filled 4f shell has several states in r²SCAN, and a calculation can end in one that is up to 0.1 eV per atom above the lowest.", "A partly filled 5f shell has several states in r²SCAN, and a calculation can end in one that is up to 0.1 eV per atom above the lowest, with another gap and another ranking of the magnetic orders.", "r²SCAN+rVV10 can give a metal moments that are too large, or that the real one lacks, and can choose the wrong order."], "caution": "The crystal's structure or ground state is in some doubt; see the notes after the results.", "values": {"sites": {"Rb": {"Vzz_1e21_V_per_m2": -5.02, "asymmetry": 0.0, "isotope": "87Rb", "quadrupole_coupling_size_MHz": 16.2, "highest_NQR_line_MHz": 8.11}, "Ce": {"Vzz_1e21_V_per_m2": null}, "Pu": {"Vzz_1e21_V_per_m2": null}, "S1": {"Vzz_1e21_V_per_m2": null}, "S2": {"Vzz_1e21_V_per_m2": null}}}, "structure": {"cell": {"a": 7.125, "b": 12.309, "c": 8.028, "beta": 106.83}, "sites": [["Rb", "4g", 0, 0.1668, 0], ["Ce", "2c", 0, 0, 0.5], ["Pu", "4h", 0, 0.3345, 0.5], ["S", "4i", 0.2713, 0, 0.31], ["S", "8j", 0.2295, 0.1701, 0.6881]], "relaxed_in": "r²SCAN+rVV10", "starting_structure": "a calculated one from the Alexandria database"}, "ground_state": {"method": "r²SCAN+rVV10", "program": "dft", "energy_above_hull_meV_per_atom": 19, "magnetic_order": "ferromagnetic", "kind_of_order_is_decided_in_this_method": false}, "notes_on_the_results": {"notes": ["In 10²¹ V/m², Vzz comes out as +8.54 (asymmetry 0.34) at Ce and +21.4 (asymmetry 0.22) at Pu. That isn't given as a value, since the f shell may be partly filled, and this calculation can't be relied on for which of its orbitals are filled.", "In 10²¹ V/m², Vzz comes out as −0.98 (asymmetry 0.19) at S1 and +1.01 (asymmetry 0.46) at S2. That isn't given as a value, since it changes much with the k-points.", "Among the atoms of Rb, Vzz lies along 2 different directions.", "The gradients are those of the magnetic state, whose order, uneven filling of the orbitals or slight distortion can give a site a gradient or an asymmetry that the structure's symmetry forbids. Where it makes a site's atoms differ, the largest is given. Vzz runs from −5.02 to −4.76 at Rb, from +16.6 to +21.4 at Pu and from −0.42 to +1.01 at S2. An NQR line leaves out the hyperfine field of that order, which would split it.", "The remaining notes are on the crystal's structure and ground state.", "The ground state's moments on plutonium are the spins alone, without the orbital moments that spin–orbit coupling brings. The real moments on plutonium, and their order, may be quite different, or they may vanish.", "The magnetic order is undecided, since no other order was obtained on this structure.", "A distortion to a lower symmetry shifts atoms by up to 0.03 Å, which is averaged out in the structure that is given.", "The ground state's Fermi level lies less than 0.1 eV below a gap of about 0.3 eV, with 1 hole between them for every 11 atoms. r²SCAN puts the filled 5f levels of plutonium too high and the empty ones too low, which can close a gap, and then makes its magnetic order unreliable.", "Spin–orbit coupling takes the ground state's density of states at the Fermi level from 0.92 to 1.29 per eV per atom. So large a change may come from a sharp peak, and is then unreliable."]}, "run_times": {"this_property": ["r²SCAN+rVV10 single point with electric field gradients, 2 runs (11 atoms, spin-polarised): 22 min (294 k-points) and 37 min (588 k-points) on 16 vCPUs (Intel Xeon)."]}}